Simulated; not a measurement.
{"film": "amorphous In–Y oxide (In:Y = 5:1)", "defect": "one H in an oxygen vacancy", "series": "Single H atoms in oxygen vacancies in amorphous In–Y oxide (In:Y = 5:1), from site to site", "method": "Plane-wave PAW DFT in our DFT code, at the one k-point (¼, ¼, ¼) and at the film's own fixed lattice. r²SCAN found the structures, with the middle of a smooth cutoff at 330 eV in the searches and then at 540 eV. HSE06, DD-PBE0 and HISS are single points at those structures, at 510 eV. DD-PBE0 has 1/ε∞ = 0.248 of exact exchange, by the film's calculated ε∞, and HISS is a double range-separated hybrid. An even number of electrons was relaxed without spin, and then tested for a lower magnetic state in r²SCAN, but in the hybrids only at saddles with a narrow gap. \"HSE06, relaxed\" is no single point, but has each structure converged again in HSE06. At each charge DFT relaxed starting structures about the site, and for a full shell that stayed there a learned potential proposed more. The lowest form at the site was taken, which needn't be the lowest in the cell. Where hops were searched, it then settled, step by step, into any lower minimum that it reaches with its electrons kept, either over less than 0.2 eV or, if that minimum is no hop away, by a way no higher than its lowest hop. Values are for the settled form unless they say otherwise. Only forms with the H on metal were searched, and a hydroxyl beside trapped electrons may lie lower, as one did by 1.1 eV in r²SCAN in a cell of amorphous SnO₂. Further electrons count as the defect's if a metal within 4.2 Å of the H has a good share of them, so their trap may be a new bond beside it. Some starts at −1 moved metals, an O or the H by 1 to 3 Å to make room for one, and how fast such a form arises is unknown. The learned potential followed up only the first round of those starts, and only where that gave a new or lower form. A formation energy has the Fermi level at the conduction edge, counts O from ½O₂ and H from ½H₂ at rest, and has Kumagai and Oba's correction for a charge's images. A level (q/q′) is the Fermi level at which those charges tie. Levels are counted from the same method's conduction edge in the perfect cell, with its atoms at rest, so a negative one is in the gap and a positive one in the band. That edge is at Γ, from a 2×2×2 mesh. Electrons that spread over more than a quarter of the atoms are the band's, and give no value. Atoms' shares and charges, lengths and harmonic wavenumbers are r²SCAN's. A free energy adds the ideal gas and three modes for each atom that comes or goes, and no other change in the film's vibrations or edges. To see whether the glass itself had relaxed, each full shell's form was undone, with any missing O put back in the best of up to 25 holes. A form one hop away wasn't, and may include such a gain. It's the end of one of the lowest few hops, and others may end lower. A metal counts as bonded to O and to H within 2.65 and 2.45 Å for In and 2.95 and 2.7 Å for Y. A bond to O is broken or made if it passes that by 0.15 Å on both sides. Coordinates are in Å from the O, the vacant site, the H or the middle of two H.", "film's_making": "The film is modelled by 6 cubic and periodic cells of 150 atoms, with no surface and no hydrogen of their own. They're fully oxidised (In at +3, Y at +3), so no cation dopes them, and they have no carriers. A learned potential cooled each from a melt, at 30 K/ps from 1,900 to 700 K, at no pressure. Its cations began mixed at random, and cells so small can't show whether they would separate. 2 more of this film's cells were dropped for beginning to crystallise. r²SCAN relaxed the cells to zero pressure, though a cube keeps a shear stress, mostly of 1 to 2 GPa, and aged them: it put a vacancy (neutral, and +2) or a proton at each O, or a hydride beside each metal atom, relaxed, undid that and relaxed again, and kept forms that were over 0.04 eV lower with no O–O or metal–metal bond. A wider search can still find lower ones. A sputtered or ALD film isn't made so, and its structure may differ.", "known_errors": "A random sample of defects was repeated, across some tens of amorphous oxides of In or Sn with various other cations. At the same structures, 34 r²SCAN levels differed in VASP by 0.03 eV, and 70 formation energies by 0.05 (root mean squares; 2 and 4% of the gap). From each method's conduction edge, 136 levels lay on average 0.53 eV higher in r²SCAN than in the RPA with G₀W₀'s edge, and 0.38 higher in HSE06 (20 and 14% of G₀W₀'s gap). DD-PBE0's and HISS's differed from the RPA's by 2 and 4% of it (root mean squares), though their gaps are 19 and 23% wider. None of those was a one-electron level, or that of a hydroxyl's own search. The following tests are of the same methods in amorphous In–Ga–Zn oxides, and not in this film. At 34 sites r²SCAN's search was repeated with twice the effort and another seed. Of their 60 forms, 49 kept their energy within 0.05 eV. Seven came out lower, by up to 0.4 eV (about 30% of r²SCAN's gap), and four higher, by up to 0.75. Forms in five compositions were relaxed again in cells eight times as large, in r²SCAN at the lower cutoff and with no new search. Some bare vacancies then gave their electrons to the band, and fell by 0.4 to 1.5 eV (30% of r²SCAN's gap or more), so the small cell can hold forms that a film wouldn't. They were all three neutral ones whose filled level lay within 0.3 eV of the conduction edge, three of 13 from there to 0.7, and seven of nine at +1 within 0.6, but none of 13 deeper forms. With electrons kept at the defect, 39 levels moved by 0.05 eV (root mean square; 4% of that gap), and 81 formation energies by 0.06, but 20 others, in which more than five atoms move over 0.5 Å, by 0.18 (15%). Those tests were made before starts that rearrange the film were added at −1. With about twice the starts, that form's energy then stayed within 0.05 eV at 11 of 16 sites, fell at two, by up to 0.7 eV (about half of r²SCAN's gap), and rose at three, by up to 0.5. In cells eight times as large, 20 forms with two electrons trapped beside one H were relaxed again too. Five of the nine whose filled level lay over r²SCAN's conduction edge or within 0.3 eV of it gave them to the band, but none of 11 deeper ones. With their electrons kept, their levels moved by 0.05 eV (root mean square; 3% of r²SCAN's gap).", "lab_check": "Nothing that this method gives for defects in this film has been checked against measurements. Against six measured amorphous oxides with Sn or Mg, HSE06's gaps were on average 31% too narrow, and HISS's and DD-PBE0's 12 and 15% off (root mean squares). What follows is of the same method in oxides of In, Ga and Zn alone. We found no measured thermodynamic level or formation energy of this defect in an amorphous film, so those and their trends with composition are unchecked. In crystalline ZnO, r²SCAN makes H on an O site a shallow donor, as is observed. Five of hydrogen's harmonic wavenumbers in crystalline ZnO and In₂O₃ were 5.3% from measured ones in r²SCAN (root mean square, with the stretches' anharmonicity taken out), which just misses our bar of 5%. This defect's two were 8% low and 5% high. HSE06's gap of amorphous InGaZnO₄ is 21% under measured ones, and DD-PBE0's and HISS's are 8 to 9% over.", "cell": {"atoms": "In50 Y10 O90", "side_Å": 12.67, "film's_density_g/cm³": 6.63}, "site": "cell 3, site 62 (In2Y2), an O that was chosen at random, apart from its cell's others", "that_O_in_the_perfect_film": {"its_metals_(and_how_many_O_each_has)": "In at 2.16 Å (5 O), In at 2.18 Å (6 O), Y at 2.33 Å (7 O), Y at 2.38 Å (6 O)", "Bader_charge_e": -1.35, "electron's_potential_energy_over_the_mean_at_O_eV": 0.04, "atoms_within_3.5_Å_xyz": "O 0.00 0.00 0.00; In 0.88 -1.38 1.41; In -0.49 2.06 0.51; Y -1.58 -0.50 -1.63; Y 1.77 0.03 -1.60; O -1.80 1.72 -1.22; O 1.48 0.33 2.46; O -1.03 -2.67 -0.80; O 2.50 -1.62 -0.03; O 0.23 -1.14 -2.80; O 0.79 1.90 -2.31; O 1.47 2.97 0.34"}, "cell's_gap_eV": {"r²SCAN": 1.58, "HSE06": 2.48, "DD-PBE0": 3.16, "HISS": 3.34, "HSE06, relaxed": 2.54}, "calculated_static_permittivity_in_the_correction": 16.1, "charges": [{"charge": "+1", "starting_structures": "28", "hydrogen_is": "H on metal", "hydrogen": [{"nearest_O_Å": 2.529, "its_metals": "In at 1.95 Å (5 O), Y at 2.37 Å (6 O), In at 2.40 Å (5 O), Y at 2.54 Å (5 O)", "Bader_charge_e": -0.56}], "from_the_chosen_site_Å": 0.36, "film's_change": {"furthest_move": "O by 0.83 Å", "move_over_0.5_Å": "2 O", "bonds_broken": "1 In–O and 1 Y–O", "bonds_made": "3 In–O"}, "atoms_within_3.5_Å_xyz": "H 0.00 0.00 0.00; In -0.51 1.79 0.56; Y -1.63 -0.84 -1.51; In 0.68 -1.87 1.35; O 1.05 -0.02 2.30; Y 1.82 -0.26 -1.75; O -1.87 1.37 -1.11; O -0.79 -2.58 -0.11; O 0.69 1.57 -2.23; O 2.29 -1.85 -0.13; O 0.17 -1.53 -2.66; O 1.41 2.76 0.39; O -2.67 1.55 1.44; In 2.71 1.43 1.53; O 3.40 0.63 -0.37", "H's_wavenumbers_cm⁻¹": [1145, 979, 680], "formation_energy_eV": {"r²SCAN": 3.42, "HSE06": 3.48, "DD-PBE0": 3.79, "HISS": 4.25, "HSE06, relaxed": 3.5}, "of_which_the_images'_correction_in_r²SCAN_eV": 0.08, "to_add_for_a_free_energy_eV": {"for its H, against 0.05 bar of H₂": {"100 °C": 0.29}, "note": "Those two gases can't be in equilibrium together. In H₂, water sets a far lower potential for O, which wasn't calculated."}}, {"charge": "0", "starting_structures": "5, of which 5 gave electrons to the conduction band", "no_form": "r²SCAN found none here, and the hybrids weren't tried."}, {"charge": "−1", "starting_structures": "68, of which 42 gave electrons to the conduction band, 2 went to another place or bonding and 4 trapped their charge elsewhere in the film", "hydrogen_is": "H on metal", "hydrogen": [{"nearest_O_Å": 2.599, "its_metals": "In at 2.02 Å (4 O), Y at 2.20 Å (5 O), Y at 2.25 Å (6 O), In at 2.30 Å (5 O)", "Bader_charge_e": -0.62}], "trapped_electrons": {"of_the_highest_filled_level": "In with 3 O has 28% (and gains 0.84 e), In with 4 O has 7% (and gains 0.31 e)", "closest_of_those_metals": "In–In at 2.91 Å, against 3.82 in the perfect film"}, "from_the_chosen_site_Å": 0.56, "film's_change": {"furthest_move": "Y by 1.04 Å", "move_over_0.5_Å": "1 Y, 6 In and 13 O", "bonds_broken": "9 In–O and 3 Y–O", "bonds_made": "13 In–O and 1 Y–O"}, "atoms_within_3.5_Å_xyz": "H 0.00 0.00 0.00; In -0.58 1.54 1.17; Y 1.64 -0.01 -1.46; Y -1.85 -0.62 -1.13; In 0.42 -1.61 1.58; O 0.76 0.32 2.47; O -1.99 1.65 -0.54; O -1.05 -2.43 0.19; O 2.07 -1.66 0.15; O -0.06 -1.26 -2.35; O 0.49 1.80 -2.02; O 1.16 2.77 0.71; O 3.28 0.75 0.00; In -2.83 -0.12 1.99", "H's_wavenumbers_cm⁻¹": [1265, 1063, 920], "trapped_electrons'_Kohn–Sham_level_eV": {"r²SCAN": -0.32, "HSE06": -0.8, "DD-PBE0": -1.45, "HISS": -1.26, "HSE06, relaxed": -0.83}, "formation_energy_eV": {"r²SCAN": 4.95, "HSE06": 4.65, "DD-PBE0": 4.36, "HISS": 4.91, "HSE06, relaxed": 4.62}, "of_which_the_images'_correction_in_r²SCAN_eV": 0.02, "to_add_for_a_free_energy_eV": {"note": "Those two gases can't be in equilibrium together. In H₂, water sets a far lower potential for O, which wasn't calculated."}}], "level_(+1/−1)_from_the_conduction_edge_eV": {"r²SCAN": 0.77, "HSE06": 0.59, "DD-PBE0": 0.28, "HISS": 0.33, "HSE06, relaxed": 0.56}, "stable_charge_at_the_conduction_edge,_before_any_hop": {"r²SCAN": "+1", "HSE06": "+1", "DD-PBE0": "+1", "HISS": "+1", "HSE06, relaxed": "+1"}, "those_methods_agree_on_it": true, "formation_energy_of_this_site's_vacancy_with_no_H,_before_any_settling_elsewhere,_by_charge_eV": {"+2": {"r²SCAN": 3.15, "HSE06": 3.29, "DD-PBE0": 3.91, "HISS": 4.4, "HSE06, relaxed": 3.33}, "0": {"r²SCAN": 4.56, "HSE06": 4.37, "DD-PBE0": 4.39, "HISS": 5.02, "HSE06, relaxed": 4.37}}, "energy_of_filling_it_from_H₂,_for_each_H,_with_electrons_at_the_conduction_edge_eV": {"from charge 0 to +1": {"r²SCAN": -1.14, "HSE06": -0.89, "DD-PBE0": -0.6, "HISS": -0.77, "HSE06, relaxed": -0.87}}, "notes": ["At charge −1, the film doesn't go back once the defect is undone, but in r²SCAN stays 0.23 eV over where it began."], "note_on_the_runs": "A run of rough relaxations has up to four, with the time of all and the steps of the longest.", "run_times": ["rough r²SCAN relaxations of a search, in our DFT code, 41 runs (150 atoms): 64 to 2,547 s each on 4 vCPUs (AMD EPYC, Intel Xeon).", "relaxations with a learned potential, and not DFT, 2 runs (150 atoms): 5 to 6 s each on one shared H100.", "r²SCAN relaxation and single point, in our DFT code, 5 runs (150 atoms): 169 to 473 s each on 8 vCPUs (AMD EPYC, Intel Xeon).", "single points in HSE06, DD-PBE0, HISS, with the search for lower states, in our DFT code, 3 runs (150 atoms): 40 to 87 s each on one H100.", "HSE06 relaxation and single point, in our DFT code, 3 runs (150 atoms): 19 to 30 s each on one H100.", "r²SCAN force constants by finite differences, in our DFT code, 3 runs (150 atoms): 144 to 194 s each on 8 vCPUs (AMD EPYC).", "the molecule O₂ in each method, in our DFT code (2 atoms): 44 s on one H200.", "the molecule H₂ in each method, in our DFT code (2 atoms): 56 s on one H200.", "single points in r²SCAN, HSE06, DD-PBE0, HISS, with the search for lower states, in our DFT code (150 atoms): 125 s on one H100.", "single points in HSE06, with the search for lower states, in our DFT code (150 atoms): 41 s on one H100."]}